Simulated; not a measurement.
{"formula": "YbVO4", "space_group": "I4_1/amd", "property": "relaxed structure and ground state", "method": {"name": "optB88-vdW", "program": "VASP 6.6.1", "in_general": "The crystal is relaxed with density functional theory in VASP, a plane-wave PAW code, using optB88-vdW, a nonlocal van der Waals functional, with spin. DFT starts from a learned potential's guess (PET-MAD or PET-OMat) where that lies near the starting structure, and from the starting structure too where the guess goes far. A few collinear magnetic orders are tried wherever a moment survives, and the relaxation keeps the starting symmetry unless such an order lowers it. All this is at 0 K, for perfectly ordered crystals, without zero-point energy, spin–orbit coupling or a Hubbard U. VASP gives the energies, forces and stresses, and our own optimiser moves the atoms and the cell, with the stress corrected for the finite cutoff.", "caveats": ["The ground state's runs didn't search the filling of the open d or f shell, so a state of lower energy, perhaps with a gap, may have been missed."]}, "notes": ["Yb's 4f electrons are in the valence. Functionals often place such levels poorly, and we haven't tested optB88-vdW on them."], "caution": "Some of these results are doubtful; see the notes after them.", "values": {"volume_Å3_per_atom": 13.17, "density_g_per_cm3": 6.05, "formation_energy_eV_per_atom": -2.977, "band_gap_eV": 0.0, "magnetic_order": "ferromagnetic", "net_spin_moment_μB_per_formula_unit": 1.0, "largest_atomic_spin_moment_μB": 0.83}, "structure": {"origin_choice": 2, "cell": {"a": 7.094, "c": 6.281}, "sites": [["Yb", "4a", 0, 0.75, 0.125], ["V", "4b", 0, 0.25, 0.375], ["O", "16h", 0, 0.0631, 0.2011]], "relaxed_in": "optB88-vdW", "starting_structure": "a calculated one from the Materials Project", "before_relaxation": {"space_group": "I4_1/amd", "origin_choice": 2, "cell": {"a": 7.285, "c": 6.414}, "sites": [["Yb", "4a", 0, 0.75, 0.125], ["V", "4b", 0, 0.25, 0.375], ["O", "16h", 0, 0.0632, 0.2066]]}}, "notes_on_the_results": {"notes": ["Relaxed YbVO₄: space group I4_1/amd, 12 atoms in the primitive cell, 13.17 Å³ per atom, 6.05 g/cm³", "Neighbours: Yb has 8 O (4 at 2.27 and 4 at 2.44 Å) [distorted YbO₈ triangular dodecahedron]. V has 4 O at 1.72 Å [VO₄ tetrahedron, angles 101 to 114°]. O has 1 V at 1.72 Å and 2 Yb at 2.27 and 2.44 Å. The shortest Yb–V distance is 3.14 Å, Yb–Yb 3.88 Å and V–V 3.88 Å.", "Formation energy: −2.977 eV per atom, from fcc Yb (space group Fm-3m), bcc V (space group Im-3m) and O₂ molecules.", "Magnetism: ferromagnetic, with a net moment of 1.00 μB per formula unit (μ₀M = 0.147 T). The moments within atomic spheres, whose radii are about 0.4 of each atom's shortest bond and so grow with it, are Yb 0.83, O 0.04 μB.", "This is the lowest state found from 20 collinear starts. On one structure close to the final one, rougher runs with fewer k-points give the states these energies in meV per Yb, by the share of Yb–Yb pairs that are opposed: parallel, 0; none at 3.86 Å and half at 3.89 Å, +9.7; none at 3.86 Å and all at 3.89 Å, +12.9; half at 3.86 Å and none at 3.89 Å, +14.2; all at 3.86 Å and all at 3.89 Å, +17.1. With each relaxed and with the full k-points, the best other state lies 7.6 meV per Yb higher. The list leaves out further states, from +19.9 up.", "The starting symmetry leaves electrons in a partly filled degenerate level, so strains that split it were tried too, and led to this state.", "Spin–orbit coupling, which is left out here, splits an f shell's levels by itself, so the real crystal may have no such gain and no such distortion.", "That distortion shifts atoms by up to 0.02 Å, which is averaged out in the structure above.", "Band gap (optB88-vdW): none, so it is a metal. The density of states at the Fermi level, averaged over about 0.1 eV, is 1.90 per eV per atom. Its spin polarisation is 100%, in favour of the minority spin. It is a half-metal: the majority spin has a gap of 2.99 eV, with the Fermi level 0.35 eV above the gap's lower edge."]}, "run_times": {"this_calculation": ["VASP, optB88-vdW single point, 19 runs (12 atoms): from 1.9 min (5×5×5 k-mesh, spin-polarised, light settings) to 14 min (96 k-points, spin-polarised, light settings) on 16 vCPUs, summing to 87 min.", "VASP, optB88-vdW single point, 10 runs (spin-polarised): from 9.1 min (24 atoms, 64 k-points, light settings) to 4.0 h (48 atoms, 32 k-points, light settings) on 32 vCPUs, summing to 16 h.", "The learned potential PET-OMat, finite-difference Hessian to precondition DFT's relaxation, 5 runs: from 7 s (12 atoms) to 14 s (48 atoms) on 4 vCPUs, summing to 54 s.", "VASP, optB88-vdW relaxation, 3 runs (12 atoms, spin-polarised): from 15 min (5×5×5 k-mesh, 6 steps) to 5.5 h (288 k-points, 3 steps) on 16 vCPUs, summing to 7.6 h.", "VASP, optB88-vdW relaxation (24 atoms, 75 k-points, spin-polarised, 8 steps): 4.6 h on 32 vCPUs (Intel Xeon).", "VASP, optB88-vdW relaxation, unfinished (48 atoms, 36 k-points, spin-polarised): 10 h on 32 vCPUs (AMD EPYC).", "VASP, optB88-vdW single point, unfinished (48 atoms, 96 k-points, spin-polarised): 10 h on 32 vCPUs (Intel Xeon).", "VASP, optB88-vdW single point with band energies (12 atoms, 288 k-points, bands at 163 k-points, spin-polarised): 18 min on 16 vCPUs (AMD EPYC).", "Together these used 1455 vCPU-hours."]}}